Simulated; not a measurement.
{"series": "Ions by the loss of Me from MMe4, in the gas", "what_changes": "the central atom, M", "about": "These values are gathered from the members' own records, and the series may have further members that aren't given here. A pair of members is compared in the methods that have both. The methods disagree on it if two put it in opposite orders, each by more than any stated margin, and it's otherwise too close to tell if one is within that margin. Signs are counted likewise. A percentage is null where the mean size is within the margin. Agreement between methods doesn't show that they're right.", "quantities": [{"quantity": "the threshold at 0 K of dissociative attachment, with the electron on what is lost, in eV", "methods_and_checks": ["A threshold is the least energy that an electron has to bring for the parts at rest, with no barrier or resonance calculated, and a negative one means that the step gives out energy. Single points in PySCF, in a triple-zeta basis with diffuse functions (quadruple zeta for CCSD(T)), on ωB97X-D3(BJ) structures, with a shared spin–orbit shift and, unless the value is vertical, zero-point energy. A member may never have been made. Each ion has the lowest form that any start reached. Other isomers weren't searched for, and may lie lower. Thresholds of attachment aren't checked against measurements."], "members": [{"member": "e⁻ + TiMe4 → TiMe3 + CH3⁻", "ωB97M-V": 2.55, "PBE0-D3(BJ)": 2.68, "r²SCAN-D4": 2.81, "B2GP-PLYP-D3(BJ)": 2.78, "CCSD(T)": 2.73}, {"member": "e⁻ + ZrMe4 → ZrMe3 + CH3⁻", "ωB97M-V": 3.18, "PBE0-D3(BJ)": 3.19, "r²SCAN-D4": 3.12, "B2GP-PLYP-D3(BJ)": 3.23, "CCSD(T)": 3.16}, {"member": "e⁻ + HfMe4 → HfMe3 + CH3⁻", "ωB97M-V": 3.53, "PBE0-D3(BJ)": 3.5, "r²SCAN-D4": 3.44, "B2GP-PLYP-D3(BJ)": 3.55, "CCSD(T)": 3.45}, {"member": "e⁻ + VMe4 → VMe3 + CH3⁻", "ωB97M-V": 2.09, "PBE0-D3(BJ)": 2.25, "r²SCAN-D4": 2.47, "B2GP-PLYP-D3(BJ)": 2.39, "CCSD(T)": 2.36}, {"member": "e⁻ + NbMe4 → NbMe3 + CH3⁻", "ωB97M-V": 2.86, "PBE0-D3(BJ)": 2.9, "r²SCAN-D4": 2.86, "B2GP-PLYP-D3(BJ)": 2.93, "CCSD(T)": 2.83}, {"member": "e⁻ + TaMe4 → TaMe3 + CH3⁻", "note": "TaMe4 keeps 1 imaginary mode, of up to 132i cm⁻¹, which pushing the atoms that way didn't remove. The triplet of TaMe3 lies too close to its singlet to be sure of its spin. Its own record has more doubts.", "ωB97M-V": 3.01, "PBE0-D3(BJ)": 3.14, "r²SCAN-D4": 3.03, "B2GP-PLYP-D3(BJ)": 3.09, "CCSD(T)": 2.94}, {"member": "e⁻ + WMe4 → WMe3 + CH3⁻", "ωB97M-V": 2.95, "PBE0-D3(BJ)": 3.0, "r²SCAN-D4": 3.01, "B2GP-PLYP-D3(BJ)": 3.05, "CCSD(T)": 2.87}, {"member": "e⁻ + ReMe4 → ReMe3 + CH3⁻", "ωB97M-V": 2.66, "PBE0-D3(BJ)": 2.81, "r²SCAN-D4": 2.7, "B2GP-PLYP-D3(BJ)": 2.76, "CCSD(T)": 2.6}, {"member": "e⁻ + RuMe4 → RuMe3 + CH3⁻", "ωB97M-V": 2.51, "PBE0-D3(BJ)": 2.66, "r²SCAN-D4": 2.74, "B2GP-PLYP-D3(BJ)": 2.76, "CCSD(T)": 2.63}, {"member": "e⁻ + OsMe4 → OsMe3 + CH3⁻", "ωB97M-V": 2.86, "PBE0-D3(BJ)": 3.02, "r²SCAN-D4": 3.02, "B2GP-PLYP-D3(BJ)": 3.05, "CCSD(T)": 2.92}, {"member": "e⁻ + SiMe4 → SiMe3 + CH3⁻", "ωB97M-V": 3.97, "PBE0-D3(BJ)": 3.86, "r²SCAN-D4": 3.75, "B2GP-PLYP-D3(BJ)": 3.9, "CCSD(T)": 3.88}, {"member": "e⁻ + GeMe4 → GeMe3 + CH3⁻", "ωB97M-V": 3.39, "PBE0-D3(BJ)": 3.42, "r²SCAN-D4": 3.3, "B2GP-PLYP-D3(BJ)": 3.45, "CCSD(T)": 3.43}, {"member": "e⁻ + SnMe4 → SnMe3 + CH3⁻", "ωB97M-V": 2.95, "PBE0-D3(BJ)": 2.97, "r²SCAN-D4": 2.83, "B2GP-PLYP-D3(BJ)": 2.98, "CCSD(T)": 2.96}, {"member": "e⁻ + PbMe4 → PbMe3 + CH3⁻", "ωB97M-V": 2.42, "PBE0-D3(BJ)": 2.44, "r²SCAN-D4": 2.27, "B2GP-PLYP-D3(BJ)": 2.43, "CCSD(T)": 2.42}], "agreement": {"margin": 0.05, "all methods": {"on_each_member's_sign": {"agree": 14, "disagree": 0}, "on_each_pair's_order": {"agree": 74, "disagree": 4, "too_close_to_tell": 13}}, "PBE0-D3(BJ) against ωB97M-V": {"on_each_member's_sign": {"agree": 14, "disagree": 0}, "on_each_pair's_order": {"agree": 85, "disagree": 0, "too_close_to_tell": 6}, "mean_difference": 0.065, "mean_absolute_difference_as_percent_of_the_mean_size": 2.9, "mean_absolute_difference_in_changes_between_members_as_percent_of_their_mean_size": 16.9}, "r²SCAN-D4 against ωB97M-V": {"on_each_member's_sign": {"agree": 14, "disagree": 0}, "on_each_pair's_order": {"agree": 78, "disagree": 3, "too_close_to_tell": 10}, "mean_difference": 0.03, "mean_absolute_difference_as_percent_of_the_mean_size": 4.6, "mean_absolute_difference_in_changes_between_members_as_percent_of_their_mean_size": 35.8}, "B2GP-PLYP-D3(BJ) against ωB97M-V": {"on_each_member's_sign": {"agree": 14, "disagree": 0}, "on_each_pair's_order": {"agree": 80, "disagree": 1, "too_close_to_tell": 10}, "mean_difference": 0.101, "mean_absolute_difference_as_percent_of_the_mean_size": 3.8, "mean_absolute_difference_in_changes_between_members_as_percent_of_their_mean_size": 21.2}, "CCSD(T) against ωB97M-V": {"on_each_member's_sign": {"agree": 14, "disagree": 0}, "on_each_pair's_order": {"agree": 80, "disagree": 1, "too_close_to_tell": 10}, "mean_difference": 0.0179, "mean_absolute_difference_as_percent_of_the_mean_size": 2.7, "mean_absolute_difference_in_changes_between_members_as_percent_of_their_mean_size": 21.3}}}, {"quantity": "the threshold at 0 K of dissociative ionisation, in eV", "methods_and_checks": ["A threshold is the least energy that an electron has to bring for the parts at rest, with no barrier or resonance calculated, and a negative one means that the step gives out energy. Single points in PySCF, in a triple-zeta basis with diffuse functions (quadruple zeta for CCSD(T)), on ωB97X-D3(BJ) structures, with a shared spin–orbit shift and, unless the value is vertical, zero-point energy. A member may never have been made. Each ion has the lowest form that any start reached. Other isomers weren't searched for, and may lie lower. The check that follows covers only the members that are marked as within it. On 16 measured thresholds of dissociative ionisation (of halomethanes, three hydrides and three carbonyls), ωB97M-V is off by a mean of 0.25 eV (2.1%), which passes the limit of 3% that was set beforehand, as do its trends."], "members": [{"member": "e⁻ + TiMe4 → TiMe3⁺ + CH3 + 2 e⁻", "ωB97M-V": 9.59, "PBE0-D3(BJ)": 9.51, "r²SCAN-D4": 9.45, "B2GP-PLYP-D3(BJ)": 9.59, "CCSD(T)": 9.69}, {"member": "e⁻ + ZrMe4 → ZrMe3⁺ + CH3 + 2 e⁻", "ωB97M-V": 9.51, "PBE0-D3(BJ)": 9.39, "r²SCAN-D4": 9.27, "B2GP-PLYP-D3(BJ)": 9.46, "CCSD(T)": 9.55}, {"member": "e⁻ + HfMe4 → HfMe3⁺ + CH3 + 2 e⁻", "ωB97M-V": 9.77, "PBE0-D3(BJ)": 9.6, "r²SCAN-D4": 9.5, "B2GP-PLYP-D3(BJ)": 9.68, "CCSD(T)": 9.77}, {"member": "e⁻ + VMe4 → VMe3⁺ (rearranged) + CH3 + 2 e⁻", "note": "VMe3⁺ has 2 new V–H contacts at a bonding distance (2.03, 2.05 Å) and 1 new C–C contact at a bonding distance (1.53 Å). So this value isn't comparable with an intact ion's. ωB97M-V is 0.40 eV from CCSD(T) for this value, so the main value is unsure. CCSD(T) is unsure, since its triples move it by 0.81 eV for this value.", "ωB97M-V": 8.65, "PBE0-D3(BJ)": 8.66, "r²SCAN-D4": 9.07, "B2GP-PLYP-D3(BJ)": 8.83, "CCSD(T)": 9.05}, {"member": "e⁻ + NbMe4 → NbMe3⁺ + CH3 + 2 e⁻", "ωB97M-V": 9.32, "PBE0-D3(BJ)": 9.19, "r²SCAN-D4": 9.0, "B2GP-PLYP-D3(BJ)": 9.21, "CCSD(T)": 9.32}, {"member": "e⁻ + TaMe4 → TaMe3⁺ + CH3 + 2 e⁻", "note": "TaMe4 keeps 1 imaginary mode, of up to 132i cm⁻¹, which pushing the atoms that way didn't remove.", "ωB97M-V": 9.28, "PBE0-D3(BJ)": 9.12, "r²SCAN-D4": 8.95, "B2GP-PLYP-D3(BJ)": 9.16, "CCSD(T)": 9.27}, {"member": "e⁻ + WMe4 → WMe3⁺ + CH3 + 2 e⁻", "note": "The singlet of WMe3⁺ lies too close to its triplet to be sure of its spin.", "ωB97M-V": 9.92, "PBE0-D3(BJ)": 9.82, "r²SCAN-D4": 9.71, "B2GP-PLYP-D3(BJ)": 9.86, "CCSD(T)": 9.92}, {"member": "e⁻ + ReMe4 → ReMe3⁺ + CH3 + 2 e⁻", "ωB97M-V": 9.25, "PBE0-D3(BJ)": 9.08, "r²SCAN-D4": 8.91, "B2GP-PLYP-D3(BJ)": 9.21, "CCSD(T)": 9.2}, {"member": "e⁻ + RuMe4 → RuMe3⁺ + CH3 + 2 e⁻", "ωB97M-V": 9.97, "PBE0-D3(BJ)": 9.85, "r²SCAN-D4": 9.8, "B2GP-PLYP-D3(BJ)": 10.03, "CCSD(T)": 10.05}, {"member": "e⁻ + OsMe4 → OsMe3⁺ + CH3 + 2 e⁻", "ωB97M-V": 10.06, "PBE0-D3(BJ)": 10.01, "r²SCAN-D4": 9.84, "B2GP-PLYP-D3(BJ)": 10.12, "CCSD(T)": 10.15}, {"member": "e⁻ + SiMe4 → SiMe3⁺ + CH3 + 2 e⁻", "ωB97M-V": 10.07, "PBE0-D3(BJ)": 10.03, "r²SCAN-D4": 9.92, "B2GP-PLYP-D3(BJ)": 10.01, "CCSD(T)": 10.19}, {"member": "e⁻ + GeMe4 → GeMe3⁺ + CH3 + 2 e⁻", "ωB97M-V": 9.68, "PBE0-D3(BJ)": 9.61, "r²SCAN-D4": 9.53, "B2GP-PLYP-D3(BJ)": 9.65, "CCSD(T)": 9.81}, {"member": "e⁻ + SnMe4 → SnMe3⁺ + CH3 + 2 e⁻", "ωB97M-V": 9.3, "PBE0-D3(BJ)": 9.19, "r²SCAN-D4": 9.1, "B2GP-PLYP-D3(BJ)": 9.22, "CCSD(T)": 9.38}], "agreement": {"margin": 0.05, "all methods": {"on_each_member's_sign": {"agree": 13, "disagree": 0}, "on_each_pair's_order": {"agree": 62, "disagree": 4, "too_close_to_tell": 12}}, "PBE0-D3(BJ) against ωB97M-V": {"on_each_member's_sign": {"agree": 13, "disagree": 0}, "on_each_pair's_order": {"agree": 70, "disagree": 0, "too_close_to_tell": 8}, "mean_difference": -0.101, "mean_absolute_difference_as_percent_of_the_mean_size": 1.1, "mean_absolute_difference_in_changes_between_members_as_percent_of_their_mean_size": 13.4}, "r²SCAN-D4 against ωB97M-V": {"on_each_member's_sign": {"agree": 13, "disagree": 0}, "on_each_pair's_order": {"agree": 64, "disagree": 3, "too_close_to_tell": 11}, "mean_difference": -0.178, "mean_absolute_difference_as_percent_of_the_mean_size": 2.5, "mean_absolute_difference_in_changes_between_members_as_percent_of_their_mean_size": 36.7}, "B2GP-PLYP-D3(BJ) against ωB97M-V": {"on_each_member's_sign": {"agree": 13, "disagree": 0}, "on_each_pair's_order": {"agree": 68, "disagree": 0, "too_close_to_tell": 10}, "mean_difference": -0.0262, "mean_absolute_difference_as_percent_of_the_mean_size": 0.8, "mean_absolute_difference_in_changes_between_members_as_percent_of_their_mean_size": 19.6}, "CCSD(T) against ωB97M-V": {"on_each_member's_sign": {"agree": 13, "disagree": 0}, "on_each_pair's_order": {"agree": 70, "disagree": 0, "too_close_to_tell": 8}, "mean_difference": 0.0754, "mean_absolute_difference_as_percent_of_the_mean_size": 0.9, "mean_absolute_difference_in_changes_between_members_as_percent_of_their_mean_size": 24.1}}}, {"quantity": "the threshold at 0 K of dissociative attachment, with the electron on what remains, in eV", "methods_and_checks": ["A threshold is the least energy that an electron has to bring for the parts at rest, with no barrier or resonance calculated, and a negative one means that the step gives out energy. Single points in PySCF, in a triple-zeta basis with diffuse functions (quadruple zeta for CCSD(T)), on ωB97X-D3(BJ) structures, with a shared spin–orbit shift and, unless the value is vertical, zero-point energy. A member may never have been made. Each ion has the lowest form that any start reached. Other isomers weren't searched for, and may lie lower. Thresholds of attachment aren't checked against measurements."], "members": [{"member": "e⁻ + TiMe4 → TiMe3⁻ + CH3", "note": "The singlet of TiMe3⁻ lies too close to its triplet to be sure of its spin.", "ωB97M-V": 2.08, "PBE0-D3(BJ)": 2.13, "r²SCAN-D4": 2.3, "B2GP-PLYP-D3(BJ)": 2.28, "CCSD(T)": 2.3}, {"member": "e⁻ + ZrMe4 → ZrMe3⁻ + CH3", "ωB97M-V": 2.78, "PBE0-D3(BJ)": 2.74, "r²SCAN-D4": 2.64, "B2GP-PLYP-D3(BJ)": 2.64, "CCSD(T)": 2.53}, {"member": "e⁻ + HfMe4 → HfMe3⁻ + CH3", "ωB97M-V": 3.16, "PBE0-D3(BJ)": 3.05, "r²SCAN-D4": 2.96, "B2GP-PLYP-D3(BJ)": 2.97, "CCSD(T)": 2.82}, {"member": "e⁻ + VMe4 → VMe3⁻ + CH3", "ωB97M-V": 1.05, "PBE0-D3(BJ)": 1.13, "r²SCAN-D4": 1.34, "B2GP-PLYP-D3(BJ)": 1.31, "CCSD(T)": 1.29}, {"member": "e⁻ + NbMe4 → NbMe3⁻ + CH3", "ωB97M-V": 2.21, "PBE0-D3(BJ)": 2.11, "r²SCAN-D4": 1.98, "B2GP-PLYP-D3(BJ)": 2.22, "CCSD(T)": 2.12}, {"member": "e⁻ + TaMe4 → TaMe3⁻ + CH3", "note": "The methods disagree on the spin of TaMe3⁻: the quartet is lower in PBE0-D3(BJ) and r²SCAN-D4, by up to 0.04 eV. The relaxed TaMe3⁻ is taken as the doublet in every method. TaMe4 keeps 1 imaginary mode, of up to 132i cm⁻¹, which pushing the atoms that way didn't remove. Its own record has more doubts.", "ωB97M-V": 2.84, "PBE0-D3(BJ)": 2.83, "r²SCAN-D4": 2.71, "B2GP-PLYP-D3(BJ)": 2.84, "CCSD(T)": 2.53}, {"member": "e⁻ + WMe4 → WMe3⁻ + CH3", "note": "In ωB97M-V, WMe3⁻ is a mixture of spins (⟨S²⟩ is 2.25, against 2.00 for a pure triplet), and no energy is corrected for that.", "ωB97M-V": 2.76, "PBE0-D3(BJ)": 2.73, "r²SCAN-D4": 2.65, "B2GP-PLYP-D3(BJ)": 2.84, "CCSD(T)": 2.49}, {"member": "e⁻ + ReMe4 → ReMe3⁻ + CH3", "ωB97M-V": 2.11, "PBE0-D3(BJ)": 2.29, "r²SCAN-D4": 2.26, "B2GP-PLYP-D3(BJ)": 2.2, "CCSD(T)": 1.93}, {"member": "e⁻ + RuMe4 → RuMe3⁻ + CH3", "ωB97M-V": 1.68, "PBE0-D3(BJ)": 1.83, "r²SCAN-D4": 1.8, "B2GP-PLYP-D3(BJ)": 1.81, "CCSD(T)": 1.67}, {"member": "e⁻ + OsMe4 → OsMe3⁻ + CH3", "ωB97M-V": 2.2, "PBE0-D3(BJ)": 2.26, "r²SCAN-D4": 2.16, "B2GP-PLYP-D3(BJ)": 2.12, "CCSD(T)": 1.98}, {"member": "e⁻ + SiMe4 → SiMe3⁻ + CH3", "ωB97M-V": 3.1, "PBE0-D3(BJ)": 3.07, "r²SCAN-D4": 2.94, "B2GP-PLYP-D3(BJ)": 3.08, "CCSD(T)": 3.02}, {"member": "e⁻ + GeMe4 → GeMe3⁻ + CH3", "ωB97M-V": 2.22, "PBE0-D3(BJ)": 2.24, "r²SCAN-D4": 2.04, "B2GP-PLYP-D3(BJ)": 2.24, "CCSD(T)": 2.22}, {"member": "e⁻ + SnMe4 → SnMe3⁻ + CH3", "ωB97M-V": 1.44, "PBE0-D3(BJ)": 1.42, "r²SCAN-D4": 1.19, "B2GP-PLYP-D3(BJ)": 1.37, "CCSD(T)": 1.39}], "agreement": {"margin": 0.05, "all methods": {"on_each_member's_sign": {"agree": 13, "disagree": 0}, "on_each_pair's_order": {"agree": 63, "disagree": 11, "too_close_to_tell": 4}}, "PBE0-D3(BJ) against ωB97M-V": {"on_each_member's_sign": {"agree": 13, "disagree": 0}, "on_each_pair's_order": {"agree": 68, "disagree": 1, "too_close_to_tell": 9}, "mean_difference": 0.0154, "mean_absolute_difference_as_percent_of_the_mean_size": 3.0, "mean_absolute_difference_in_changes_between_members_as_percent_of_their_mean_size": 13.6}, "r²SCAN-D4 against ωB97M-V": {"on_each_member's_sign": {"agree": 13, "disagree": 0}, "on_each_pair's_order": {"agree": 65, "disagree": 7, "too_close_to_tell": 6}, "mean_difference": -0.0508, "mean_absolute_difference_as_percent_of_the_mean_size": 7.5, "mean_absolute_difference_in_changes_between_members_as_percent_of_their_mean_size": 27.8}, "B2GP-PLYP-D3(BJ) against ωB97M-V": {"on_each_member's_sign": {"agree": 13, "disagree": 0}, "on_each_pair's_order": {"agree": 65, "disagree": 4, "too_close_to_tell": 9}, "mean_difference": 0.0223, "mean_absolute_difference_as_percent_of_the_mean_size": 4.4, "mean_absolute_difference_in_changes_between_members_as_percent_of_their_mean_size": 20.5}, "CCSD(T) against ωB97M-V": {"on_each_member's_sign": {"agree": 13, "disagree": 0}, "on_each_pair's_order": {"agree": 66, "disagree": 4, "too_close_to_tell": 8}, "mean_difference": -0.103, "mean_absolute_difference_as_percent_of_the_mean_size": 7.6, "mean_absolute_difference_in_changes_between_members_as_percent_of_their_mean_size": 28.8}}}]}